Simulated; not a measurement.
{"formula": "PdN2F2", "space_group": "C2/m", "property": "band gap", "method": {"name": "HSE06, without phonons or spin–orbit coupling, but for the values that name the coupling", "program": "dft", "known_error": "We have no test on such crystals, and in our tests on nine compounds of Pd, Pt or Ir without moments, none an oxide, fluoride or chloride, HSE06 missed the measured gap by 0.3 eV on average, either way."}, "notes": ["If this gap lies between the filled and the empty d levels of Pd, excitations within that shell can absorb light far below it.", "HSE06's band edges were sought on its k-mesh, at points where the ground state's bands lie at or near their edges, and where its own levels pointed to a narrower gap. So a place that symmetry doesn't fix is usually taken from those bands, and is only rough.", "Coordinates of k are in the reciprocal axes of the conventional cell."], "structure": {"cell": {"a": 7.468, "b": 3.037, "c": 6.966, "beta": 90.06}, "sites": [["Pd", "2a", 0, 0, 0], ["N", "4i", 0.0574, 0, 0.4513], ["F", "4i", 0.3711, 0, 0.1271]], "relaxed_in": "r²SCAN+rVV10", "starting_structure": "a calculated one from the Alexandria database"}, "values": {"band_gap_eV": 3.04, "gap_type": "indirect", "valence_top_at": "zone-boundary point k = (0, 0, 0.5)", "conduction_bottom_at": "near k = (1, 0.37, −0.5)", "least_direct_gap_eV": 3.29, "least_direct_gap_at": "zone-boundary point k = (0.5, 0.5, −0.5)", "band_gap_with_spin_orbit_eV": 3.03}, "ground_state": {"method": "r²SCAN+rVV10", "program": "dft", "energy_above_hull_meV_per_atom": 128, "band_gap_eV": 1.09, "magnetic_order": "none"}, "notes_on_the_results": {"notes": ["The gap with spin–orbit coupling is HSE06's, less the 0.01 eV that the coupling takes from the gap in r²SCAN on this structure.", "The remaining notes are on the crystal's structure and ground state.", "The crystal's relaxation began in space group P-1 with 5 atoms in the primitive cell, and ended within 0.03 Å of the higher symmetry of space group C2/m."]}, "run_times": {"this_property": ["HSE06 single point with band energies (5 atoms, 216 k-points, bands at 9 k-points): 16 s on 16 vCPUs (AMD EPYC).", "r²SCAN single point, 2 runs (5 atoms): 6 s (140 k-points) and 14 s (540 k-points) on 4 vCPUs (AMD EPYC).", "r²SCAN single point with band energies, 2 runs (5 atoms, 140 k-points): 8 s (bands at 135 k-points) and 11 s (bands at 375 k-points) on 4 vCPUs (AMD EPYC).", "r²SCAN+SOC single point with band energies (5 atoms, 140 k-points, with a search for the band edges over many further k-points): 8 s on 16 vCPUs (AMD EPYC).", "Together these used 9.0 vCPU-minutes.", "Of these, the runs added for a study of the band edges with spin–orbit coupling (methods run: r²SCAN, r²SCAN+SOC) used 4.7 vCPU-minutes.", "A calculation may also rest on runs that weren't added for it."]}}